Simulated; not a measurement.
{"formula": "Ba2CaCuMo2F14", "space_group": "C2/c", "property": "refractive index and optical absorption", "method": {"name": "r²SCAN+U by independent particles, moved to HSE06's gap, without excitons, local fields, phonons or spin–orbit coupling", "program": "dft", "known_error": "We have no test on magnets, and in our tests on 54 other crystals with direct gaps over 1.2 eV, it missed the refractive index measured below the gap by 3% on average."}, "notes": ["In a magnet one shift for all transitions is crude, and those within an ion's own shell, which colour many such crystals, are missing.", "The onsets share the error of HSE06's gap. In our tests on 44 magnetic insulators of 3d metals, HSE06 missed the measured gap, mostly an edge of absorption, by 0.7 eV on average, and was usually too wide.", "Coordinates of k are in the reciprocal axes of the conventional cell.", "The remaining notes are on the crystal's structure and ground state.", "The gap in r²SCAN+U may be too narrow, but a U on Mo or W can also open a gap in a crystal that is really a metal.", "r²SCAN+U can choose the wrong magnetic order, or give one to a crystal that really has none."], "caution": "The crystal's structure or ground state is in some doubt; see the notes after the results.", "structure": {"cell": {"a": 14.027, "b": 5.423, "c": 15.175, "beta": 90.23}, "sites": [["Ba", "8f", 0.1857, 0.4198, 0.1231], ["Ca", "4e", 0, 0.9238, 0.25], ["Cu", "4a", 0, 0, 0], ["Mo", "8f", 0.1211, 0.4724, 0.3759], ["F", "8f", 0.0142, 0.4135, 0.6584], ["F", "8f", 0.0424, 0.0782, 0.1147], ["F", "8f", 0.0834, 0.2855, 0.4902], ["F", "8f", 0.1205, 0.1969, 0.2818], ["F", "8f", 0.1415, 0.2298, 0.9589], ["F", "8f", 0.1633, 0.2992, 0.7749], ["F", "8f", 0.2403, 0.1068, 0.5974]], "relaxed_in": "r²SCAN+U (U = 2.7 eV on Mo)", "starting_structure": "a calculated one from the Materials Project"}, "values": {"refractive_index_at_long_wavelengths": 1.6, "electronic_permittivity": 2.56, "refractive_index_at_589_nm": 1.67, "refractive_index_at_589_nm_by_polarisation": {"at 39° from a": 1.6, "at 39° from c": 1.7, "along b": 1.7}, "birefringence_at_long_wavelengths": 0.032, "birefringence_at_589_nm": 0.105, "abbe_number": null, "onset_of_direct_absorption_at_1_per_μm_eV": 2.4, "onset_above_band_gap_eV": 0.0, "onset_of_direct_absorption_at_10_per_μm_eV": 2.63, "direct_absorption_at_589_nm_per_μm": 0, "efficiency_of_an_ideal_solar_cell_0.5_μm_thick_by_direct_absorption_percent": 7.8}, "ground_state": {"method": "r²SCAN+U", "program": "dft", "energy_above_hull_meV_per_atom": 10, "magnetic_order": "ferrimagnetic", "kind_of_order_is_decided_in_this_method": false}, "notes_on_the_results": {"notes": ["Every transition is moved up by 1.05 eV, which makes the least direct gap 2.40 eV, as in HSE06. That is also its band gap.", "The transition across r²SCAN+U's least direct gap, at the zone-boundary point k = (1, 0, 0), is forbidden or nearly so: its Kane energy 2|p|²/m is under 0.01 eV. No transition at that point up to 3.0 eV higher has a mean Kane energy of 1 eV.", "The polarisations' onsets lie close together: their spread, from where one reaches 1 per μm to where all do, is 0.04 eV.", "Up to 9 eV, the mean ε₂, smoothed by 0.1 eV, has peaks of 1.2 at 2.6 eV, 0.31 at 6.3 eV, 0.33 at 7.1 eV and 0.35 at 8.5 eV.", "The mean index rises by 0.2315 from 656 to 486 nm, for an Abbe number of 2.9, which doesn't count, since the crystal absorbs at or near those wavelengths.", "Sunlight (AM1.5G) offers 7.5 mA/cm² above the band gap of 2.40 eV, of which a film 500 nm thick on a mirror, with no reflection at its front, absorbs 4.1. With only the radiative loss of a perfect absorber with that gap, a film's efficiency would be 7.8%.", "The remaining notes are on the crystal's structure and ground state.", "The magnetic order is undecided, since the lowest states are too close to rank with confidence."]}, "run_times": {"this_property": ["HSE06 single point with band energies (40 atoms, 12 k-points, bands at 3 k-points, spin-polarised): 1.8 min on 32 vCPUs (Intel Xeon).", "r²SCAN+U single point with independent-particle optics (40 atoms, 80 k-points, 40-point k-mesh for the optics, 352 bands, k·p interpolation between the k-points, spin-polarised): 3.7 min on 16 vCPUs (Intel Xeon).", "r²SCAN+U single point with independent-particle optics (40 atoms, 80 k-points, 1 k-point for the optics, 102 empty bands, spin-polarised): 3.4 min on 16 vCPUs (Intel Xeon).", "Together these used 2.9 vCPU-hours."]}}